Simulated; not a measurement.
{"title": "Si₂H₆(g) → SiH₃* + SiH₃*, at the two atoms of one dimer (bare Si and bare Si) on otherwise H-covered Si(001)-2×1, with one C atom in the nearest like top site that isn't bonded to the site", "sort": "dissociative adsorption", "process": "epitaxy on Si from the vapour, or its doping, pretreatment or contamination", "equation": "Si₂H₆(g) → SiH₃* + SiH₃*", "surface": "H-covered Si(001)-2×1, with one C atom in the nearest like top site that isn't bonded to the site: rows of dimers, eight to a cell. Each dangling bond bears H, except at the reacting site. The site is the two atoms of one dimer (Si and Si), which are bare. What it costs to uncover a site isn't counted. In the equation, * marks a group on the surface.", "molecules": ["disilane"], "series": [{"series": "dissociative adsorption, as a guest atom changes (reaction: Si₂H₆(g) → SiH₃* + SiH₃*; crystal: Si; face: (001)-2×1; cover of the other sites: H; at the two atoms of one dimer (bare Si and bare Si))", "what_changes": "a guest atom", "here": "with one C atom in the nearest like top site that isn't bonded to the site"}, {"series": "dissociative adsorption, as the reaction changes (crystal: Si; face: (001)-2×1; cover of the other sites: H; a guest atom: with one C atom in the nearest like top site that isn't bonded to the site; at the two atoms of one dimer (bare Si and bare Si))", "what_changes": "the reaction", "here": "Si₂H₆(g) → SiH₃* + SiH₃*"}], "method": {"slab": "The slab has 7 atomic layers, and was built at the bulk's r²SCAN+rVV10 lattice constants. Its lowest two layers are held, as is the underside's ending of H. The top's reconstruction and cover were chosen, and weren't tested against others. For this record DFT relaxed all but the 64 held atoms of the slab's 158 (Si₁₁₁CH₄₆), in a periodic cell of 15.37 by 15.37 Å at 90° (2.36 nm²) that is 27.5 Å high.", "dft": "Plane-wave PAW DFT in our DFT code, with a cutoff of 510 eV (around which the plane waves fade out), the single k-point (0.25, 0.25), Gaussian smearing of 0.02 eV and a dipole correction. Each gas is one molecule in a box, at the same cutoff. Structures were converged on r²SCAN+rVV10's own forces, to 0.03 eV/Å unless a doubt says otherwise, by our optimiser, in which a learned potential only chooses the next point. Each energy is then a single point with a search for lower electronic states, magnetic ones included. The values in HSE06-D3(BJ), rev-vdW-DF2 and RPBE are such single points on r²SCAN+rVV10's structures, and not those methods' own minima or saddles. RPBE has no dispersion term, so can put a state that dispersion binds, as it does a large adsorbed molecule, far too high.", "search": "Paths were searched with the potential PET-MAD (PET-MAD-S 1.6, learned from r²SCAN without spin), with D3(BJ) added. From 2 choices of reacting atoms it relaxed 109 poses with the bonds half made, tried to climb from 18 of them to saddles, and drove the bonds from 10 other starts, and found 12 paths, repeats included. 4 of the lowest paths were then tried in DFT. The record gives one that runs downhill from the gas if there is one, and otherwise the lowest, preferring those without side reactions. Each saddle has a negative curvature in DFT, and was followed down on both sides. A lower path, or another reaction altogether, may exist. Any barrier between the gas and the path's start wasn't searched for in DFT.", "clusters": "A value “on a cluster” is the slab's in HSE06-D3(BJ), plus the named method's less HSE06-D3(BJ)'s on H18Si11, which is cut from each structure around the reacting atoms, with H on its 12 cut bonds. A gas is its own cluster. Those runs are our DFT code's, all-electron and scalar-relativistic, with the functionals in x2c-TZVPPall with added diffuse functions, and with no counterpoise correction. CCSD(T) is on restricted Hartree–Fock orbitals, with a frozen core and frozen natural orbitals, in x2c-TZVPPall, and MP2 adds the step to x2c-QZVPPall with diffuse functions, without extrapolating. Whatever the cluster leaves out, such as most of a molecule's binding by dispersion, stays the hybrid's. As a test of the cut, the change from r²SCAN+rVV10 to HSE06-D3(BJ) in the barrier differs by 0.06 eV between cluster and slab, or 15% of that value.", "zero_point_terms": "They are harmonic, from the vibrations of 14 atoms at and around the reacting bonds, with all the others held. Each is for r²SCAN+rVV10's own states, and needn't suit a method whose value is between others.", "warnings": "The optimiser's points go through the program's interface for dynamics, which can warn of a trajectory's energy whenever the search jumps to an unrelated structure. A real change of electronic state at a given structure shows against its single point, and is then listed as a doubt."}, "known_errors": ["This sort of step missed our check against measurements. Against 3 measured activation energies of hydrides' and HCl's sticking on Si(001) and Ge(001), with zero-point terms added and the lowest of our mechanisms for each, r²SCAN+rVV10 was off by 0.33 eV on average (98% of their mean size), and too low in each. On the same structures the error was 0.26 eV (77%) in HSE06-D3(BJ), 0.21 eV (62%) in rev-vdW-DF2, 0.19 eV (57%) in RPBE. An apparent activation energy of sticking is only a rough measure of the saddle's energy from the gas.", "In 94 random steps of this kind, a second search with two to four times the tries found a path more than 0.1 eV lower, or one with no barrier, in 6, where barriers averaged 1.0 eV. Six slower ones hadn't ended, and neither search can find a mechanism that wasn't among its routes.", "On our structures, mostly of non-metals, VASP's single points repeated 133 of r²SCAN+rVV10's barriers to 0.008 eV on average (1% of their mean size), and 159 reaction energies to 0.012 eV (1%). A finer k-mesh moved such values by under 0.01 eV on average (under 1%), and by 0.17 eV at most.", "Energies are electronic ones, extrapolated to no smearing, with no zero-point, thermal or entropy terms and no spin–orbit coupling. They hold for this slab and coverage, and the slab's size wasn't varied for this case."], "reacting_bonds": {"site_and_mechanism": "SiH₃ goes to a surface Si atom and SiH₃ to the other", "bonds_to_form": ["Si159–Si12", "Si160–Si11"], "bonds_to_break": ["Si159–Si160"]}, "outcome": "One saddle was found on the path.", "values": [{"quantity": "barrier", "definition": "The energy of the saddle less that of the adsorbed complex. The path itself starts 0.03 eV above the latter, and no barrier between those two was calculated.", "eV": {"r²SCAN+rVV10": 0.43, "CCSD(T) on a cluster": 0.47, "HSE06-D3(BJ)": 0.37, "rev-vdW-DF2": 0.39, "RPBE": 0.67, "ωB97M-V on a cluster": 0.43}, "agreement": "The slab's 3 methods with dispersion span 0.06 eV, or 14% of r²SCAN+rVV10's value.", "zero_point_term_to_add_eV": {"r²SCAN+rVV10": 0.0}}, {"quantity": "saddle's energy from the gas", "definition": "The energy of the saddle less that of the reactants apart. It's negative where the saddle lies below the gas's level.", "eV": {"r²SCAN+rVV10": 0.0, "CCSD(T) on a cluster": 0.09, "HSE06-D3(BJ)": -0.23, "rev-vdW-DF2": 0.0, "RPBE": 0.81, "ωB97M-V on a cluster": -0.1}, "agreement": "The slab's 3 methods with dispersion span 0.23 eV.", "zero_point_term_to_add_eV": {"r²SCAN+rVV10": 0.03}}, {"quantity": "reverse barrier", "definition": "The energy of the saddle less that of the path's end.", "eV": {"r²SCAN+rVV10": 2.64, "CCSD(T) on a cluster": 2.77, "HSE06-D3(BJ)": 2.59, "rev-vdW-DF2": 2.46, "RPBE": 2.7, "ωB97M-V on a cluster": 2.64}, "agreement": "The slab's 3 methods with dispersion span 0.18 eV, or 7% of r²SCAN+rVV10's value.", "zero_point_term_to_add_eV": {"r²SCAN+rVV10": -0.01}}, {"quantity": "largest rise", "definition": "Each method's own largest rise from one state to a later one, between the reactants and the products, among the states that it calculated. In r²SCAN+rVV10 it's from the adsorbed complex to the saddle.", "eV": {"r²SCAN+rVV10": 0.43, "CCSD(T) on a cluster": 0.47, "HSE06-D3(BJ)": 0.37, "rev-vdW-DF2": 0.39, "RPBE": 0.81, "ωB97M-V on a cluster": 0.43}, "agreement": "The slab's 3 methods with dispersion span 0.06 eV, or 14% of r²SCAN+rVV10's value.", "zero_point_term_to_add_eV": {"r²SCAN+rVV10": 0.0}}, {"quantity": "adsorption energy", "definition": "The energy of the adsorbed complex less that of the reactants apart. It's negative where the gas binds, before it reacts. Only places near the reacting sites were searched.", "eV": {"r²SCAN+rVV10": -0.43, "CCSD(T) on a cluster": -0.38, "HSE06-D3(BJ)": -0.61, "rev-vdW-DF2": -0.39, "RPBE": 0.14, "ωB97M-V on a cluster": -0.53}, "agreement": "The slab's 3 methods with dispersion agree on the sign, and span 0.22 eV, or 51% of r²SCAN+rVV10's value. RPBE, without dispersion, has the opposite sign to r²SCAN+rVV10.", "zero_point_term_to_add_eV": {"r²SCAN+rVV10": 0.04}}, {"quantity": "reaction energy", "definition": "The energy of the path's end less that of the reactants apart. It's negative where the step releases energy. The product is the minimum in which this path ends, and may not be the lowest.", "eV": {"r²SCAN+rVV10": -2.64, "CCSD(T) on a cluster": -2.68, "HSE06-D3(BJ)": -2.82, "rev-vdW-DF2": -2.46, "RPBE": -1.89, "ωB97M-V on a cluster": -2.75}, "agreement": "The slab's 3 methods with dispersion agree on the sign, and span 0.36 eV, or 14% of r²SCAN+rVV10's value. RPBE, without dispersion, has the same sign as r²SCAN+rVV10.", "zero_point_term_to_add_eV": {"r²SCAN+rVV10": 0.04}}], "rate_constants": {"about": "log₁₀ of rates in s⁻¹ over one saddle at one site, by harmonic transition-state theory. Each takes its method's energies, and r²SCAN+rVV10's quantum vibrations of the atoms that the zero-point terms cover, with those under 50 cm⁻¹ raised to that. The spread is that of the methods with dispersion. It isn't the whole error, since tunnelling, other paths, anharmonic motion and the other atoms' entropy are left out. None is given where a barrier is too low for the theory, or from a molecule that the method binds by under 3kT. They haven't been checked against measurements, and aren't rates of growth or etching.", "tables": [{"of": "From the gas over the saddle. It's for a free site and an ideal gas at 1 Torr, and holds while adsorbed molecules mostly desorb again. None is given where they would mostly fill the site.", "rates": [{"celsius": 400, "log10_per_second": {"r²SCAN+rVV10": 0.9, "CCSD(T) on a cluster": 0.2, "HSE06-D3(BJ)": 2.6, "rev-vdW-DF2": 0.9, "RPBE": -5.2, "ωB97M-V on a cluster": 1.7}, "spread_in_decades": 2.4}, {"celsius": 600, "log10_per_second": {"r²SCAN+rVV10": 1.1, "CCSD(T) on a cluster": 0.6, "HSE06-D3(BJ)": 2.5, "rev-vdW-DF2": 1.1, "RPBE": -3.6, "ωB97M-V on a cluster": 1.7}, "spread_in_decades": 1.9}, {"celsius": 800, "log10_per_second": {"r²SCAN+rVV10": 1.3, "CCSD(T) on a cluster": 0.8, "HSE06-D3(BJ)": 2.4, "rev-vdW-DF2": 1.3, "RPBE": -2.5, "ωB97M-V on a cluster": 1.8}, "spread_in_decades": 1.6}, {"celsius": 1000, "log10_per_second": {"r²SCAN+rVV10": 1.4, "CCSD(T) on a cluster": 1.1, "HSE06-D3(BJ)": 2.3, "rev-vdW-DF2": 1.4, "RPBE": -1.8, "ωB97M-V on a cluster": 1.8}, "spread_in_decades": 1.2}]}, {"of": "From the adsorbed complex over the saddle. The molecule can desorb instead, so this doesn't rank gases by how readily they react.", "rates": [{"celsius": 400, "log10_per_second": {"r²SCAN+rVV10": 9.0, "CCSD(T) on a cluster": 8.8, "HSE06-D3(BJ)": 9.5, "rev-vdW-DF2": 9.3, "RPBE": null, "ωB97M-V on a cluster": 9.1}, "spread_in_decades": 0.7}, {"celsius": 600, "log10_per_second": {"r²SCAN+rVV10": 9.8, "CCSD(T) on a cluster": 9.6, "HSE06-D3(BJ)": 10.1, "rev-vdW-DF2": 10.0, "RPBE": null, "ωB97M-V on a cluster": 9.8}, "spread_in_decades": 0.5}, {"celsius": 800, "log10_per_second": {"r²SCAN+rVV10": 10.3, "CCSD(T) on a cluster": 10.1, "HSE06-D3(BJ)": 10.6, "rev-vdW-DF2": 10.5, "RPBE": null, "ωB97M-V on a cluster": 10.3}, "spread_in_decades": 0.5}, {"celsius": 1000, "log10_per_second": {"r²SCAN+rVV10": 10.6, "CCSD(T) on a cluster": 10.5, "HSE06-D3(BJ)": 10.8, "rev-vdW-DF2": 10.8, "RPBE": null, "ωB97M-V on a cluster": 10.6}, "spread_in_decades": 0.3}]}, {"of": "Backwards from the path's end over the saddle.", "rates": [{"celsius": 400, "log10_per_second": {"r²SCAN+rVV10": -8.0, "CCSD(T) on a cluster": -9.0, "HSE06-D3(BJ)": -7.6, "rev-vdW-DF2": -6.7, "RPBE": -8.5, "ωB97M-V on a cluster": -8.0}, "spread_in_decades": 2.3}, {"celsius": 600, "log10_per_second": {"r²SCAN+rVV10": -3.5, "CCSD(T) on a cluster": -4.2, "HSE06-D3(BJ)": -3.2, "rev-vdW-DF2": -2.4, "RPBE": -3.8, "ωB97M-V on a cluster": -3.5}, "spread_in_decades": 1.8}, {"celsius": 800, "log10_per_second": {"r²SCAN+rVV10": -0.7, "CCSD(T) on a cluster": -1.3, "HSE06-D3(BJ)": -0.4, "rev-vdW-DF2": 0.2, "RPBE": -0.9, "ωB97M-V on a cluster": -0.6}, "spread_in_decades": 1.5}, {"celsius": 1000, "log10_per_second": {"r²SCAN+rVV10": 1.3, "CCSD(T) on a cluster": 0.8, "HSE06-D3(BJ)": 1.5, "rev-vdW-DF2": 2.0, "RPBE": 1.1, "ωB97M-V on a cluster": 1.3}, "spread_in_decades": 1.2}]}]}, "states": {"about": "All of these are r²SCAN+rVV10's, unless a key names another method. An atom's number is its place in the cell, and a bonded neighbour is any atom within about 1.3 times the sum of the covalent radii, which at a saddle can be a mere contact. Energies count from the surface before the step, with any arriving gas far away. An imaginary wavenumber is from DFT's curvature along a direction that the optimiser's model gave, so its size is a lower limit. Stiff vibrations are the harmonic ones above 1300 cm⁻¹, of the atoms around the reacting bonds alone. Bader's charges are left out where their basins were doubtful, and on a slab with covalent bonds between like atoms, where their signs can mislead. Löwdin's are on another scale, and are too positive by the electrons that their orbitals miss, as their mean shows. A slab's gap and edges are those of the whole thin slab at its k-points, surface states and underside included, so they aren't the material's own. Those points omit Γ, so they can overstate even the slab's gap, and serve only to compare states. Where a molecule has no bound empty level, its LUMO is a state of its box. The dipole is the whole cell's, and is positive where its positive end is on top.", "in_order": [{"state": "the surface before the step", "is": "a minimum", "bonded_neighbours_Å": {"Si11": "Si12 2.28, Si27 2.38, Si23 2.38", "Si12": "Si11 2.28, Si24 2.36, Si28 2.38"}, "loewdin_charges_e": {"Si11": 0.17, "Si12": -0.13, "mean of all atoms": 0.04}, "gap_eV": {"r²SCAN+rVV10": 1.09, "HSE06-D3(BJ)": 1.47}, "band_edges_from_the_vacuum_eV": {"r²SCAN+rVV10": {"highest_filled": -5.07, "lowest_empty": -3.98}, "HSE06-D3(BJ)": {"highest_filled": -5.24, "lowest_empty": -3.77}}, "dipole_e_Å": 0.2}, {"state": "the arriving gas", "is": "a molecule of Si₂H₆", "lengths_Å": {"Si159–Si160": 2.34}, "stiff_vibrations_per_cm": [2209, 2214, 2215, 2216, 2224, 2225], "bonded_neighbours_Å": {"Si159": "H164 1.48, H165 1.48, H166 1.48, Si160 2.34", "Si160": "H163 1.48, H162 1.48, H161 1.48, Si159 2.34"}, "loewdin_charges_e": {"Si159": 0.4, "Si160": 0.4, "mean of all atoms": 0.05}, "homo_lumo_gap_eV": {"r²SCAN+rVV10": 7.19, "HSE06-D3(BJ)": 7.45}}, {"state": "the adsorbed complex", "is": "a minimum off the path, the lowest that was found with the gas whole, which may lie at another site", "energy_eV": -0.43, "lengths_Å": {"Si159–Si160": 2.34, "H166–Si12": 1.79, "Si159–Si12": 2.94}, "stiff_vibrations_per_cm": [1769, 2164, 2177, 2242, 2249, 2256], "bonded_neighbours_Å": {"Si12": "H166 1.79, Si24 2.33, Si28 2.35, Si11 2.36", "Si159": "H164 1.48, H165 1.49, H166 1.56, Si160 2.34", "Si160": "H161 1.48, H162 1.48, H163 1.49, Si159 2.34", "H166": "Si159 1.56, Si12 1.79"}, "loewdin_charges_e": {"Si12": 0.24, "Si159": 0.49, "Si160": 0.41, "H166": -0.07, "mean of all atoms": 0.04}, "gap_eV": {"r²SCAN+rVV10": 1.45, "HSE06-D3(BJ)": 1.87}, "dipole_e_Å": 0.49, "other_bonds_since_the_reactants": "Si12–H166 formed"}, {"state": "the path's start", "is": "a minimum", "energy_eV": -0.4, "lengths_Å": {"Si159–Si12": 4.04, "Si160–Si11": 3.17, "Si159–Si160": 2.34}, "other_bonds_since_the_reactants": "Si11–H161 formed"}, {"state": "the saddle", "is": "a saddle", "energy_eV": 0.0, "lengths_Å": {"Si159–Si12": 3.3, "Si160–Si11": 2.81, "Si159–Si160": 2.45}, "angles_deg": {"Si160–Si159–Si12": 110, "Si159–Si160–Si11": 64}, "imaginary_wavenumber_per_cm": 128, "stiff_vibrations_per_cm": [2091, 2196, 2223, 2234, 2243, 2275], "bonded_neighbours_Å": {"Si11": "Si12 2.39, Si27 2.42, Si23 2.42, Si159 2.79, Si160 2.81", "Si12": "Si24 2.38, Si11 2.39, Si28 2.39", "Si159": "H166 1.48, H164 1.48, H165 1.51, Si160 2.45, Si11 2.79", "Si160": "H161 1.48, H163 1.48, H162 1.49, Si159 2.45, Si11 2.81"}, "loewdin_charges_e": {"Si11": 0.15, "Si12": -0.19, "Si159": 0.45, "Si160": 0.43, "mean of all atoms": 0.04}, "gap_eV": {"r²SCAN+rVV10": 1.25, "HSE06-D3(BJ)": 1.67}, "dipole_e_Å": 0.4}, {"state": "the path's end", "is": "a minimum", "energy_eV": -2.64, "lengths_Å": {"Si159–Si12": 2.35, "Si160–Si11": 2.34, "Si159–Si160": 4.24}, "stiff_vibrations_per_cm": [2192, 2196, 2202, 2204, 2207, 2212], "bonded_neighbours_Å": {"Si11": "Si160 2.34, Si27 2.41, Si12 2.41, Si23 2.42", "Si12": "Si159 2.35, Si24 2.35, Si28 2.36, Si11 2.41", "Si159": "H165 1.49, H164 1.49, H166 1.49, Si12 2.35", "Si160": "H163 1.49, H161 1.49, H162 1.49, Si11 2.34"}, "loewdin_charges_e": {"Si11": -0.01, "Si12": 0.0, "Si159": 0.4, "Si160": 0.4, "mean of all atoms": 0.04}, "gap_eV": {"r²SCAN+rVV10": 1.91, "HSE06-D3(BJ)": 2.37}, "dipole_e_Å": 0.23}]}, "structures": {"about": "Positions in Å of the reacting groups and the atoms that hold them, with the vacuum along +z. The slab is periodic in its plane, so two bonded atoms may be printed a cell apart. The minima and saddles are r²SCAN+rVV10's.", "the path's start": "Si11 8.69 7.53 14.65; Si12 10.95 7.65 15.27; Si23 7.90 5.48 13.70; Si24 11.34 5.81 13.80; Si27 7.81 9.58 13.76; Si28 11.40 9.52 13.83; Si159 9.03 9.11 18.51; Si160 7.20 8.21 17.38; H161 7.71 7.34 16.21; H162 6.45 7.22 18.19; H163 6.26 9.18 16.76; H164 9.83 9.99 17.63; H165 8.47 9.89 19.64; H166 9.85 7.99 19.03", "the saddle": "Si11 8.69 7.55 14.74; Si12 11.02 7.65 15.23; Si23 7.92 5.49 13.72; Si24 11.34 5.80 13.78; Si27 7.83 9.58 13.76; Si28 11.40 9.54 13.81; Si159 8.65 7.80 17.52; Si160 6.45 7.69 16.44; H161 5.93 7.49 15.07; H162 5.98 6.56 17.28; H163 5.99 9.01 16.94; H164 9.41 9.07 17.45; H165 7.73 7.93 18.70; H166 9.40 6.55 17.71", "the path's end": "Si11 8.41 7.54 14.97; Si12 10.82 7.66 14.98; Si23 7.90 5.53 13.73; Si24 11.37 5.74 13.73; Si27 7.79 9.55 13.79; Si28 11.41 9.60 13.77; Si159 11.81 7.61 17.11; Si160 7.57 7.50 17.16; H161 6.09 7.41 17.12; H162 8.10 6.31 17.87; H163 7.96 8.72 17.91; H164 12.78 8.73 17.23; H165 10.80 7.74 18.20; H166 12.54 6.33 17.30"}, "run_times": ["relaxations with the learned potential PET-MAD and D3(BJ) (158 atoms): 54 s on 8 vCPUs (AMD EPYC).", "search for the step's paths with the learned potential PET-MAD and D3(BJ) (166 atoms): 4,438 s on 16 vCPUs (AMD EPYC).", "r²SCAN+rVV10 relaxation in our DFT code, with the learned potential PET-MAD choosing the steps, 5 runs (158 to 166 atoms): 63 to 134 s each on 16 vCPUs (AMD EPYC).", "r²SCAN+rVV10 single point in our DFT code, with a search for lower electronic states, 8 runs (158 to 166 atoms): 92 to 190 s each on 16 vCPUs (AMD EPYC).", "r²SCAN+rVV10 relaxation of a molecule in our DFT code, with the learned potential PET-MAD choosing the steps (8 atoms): 16 s on 8 vCPUs (AMD EPYC).", "r²SCAN+rVV10 single point of a molecule in our DFT code, with a search for lower electronic states (8 atoms): 25 s on 8 vCPUs (AMD EPYC).", "r²SCAN+rVV10 search for saddles and their ends in our DFT code, with the learned potential PET-MAD choosing the steps (166 atoms): 999 s on 16 vCPUs (AMD EPYC).", "rev-vdW-DF2 single point of a molecule in our DFT code, with a search for lower electronic states (8 atoms): 11 s on 8 vCPUs (AMD EPYC).", "RPBE single point of a molecule in our DFT code, with a search for lower electronic states (8 atoms): 6 s on 8 vCPUs (AMD EPYC).", "HSE06-D3(BJ) single point of a molecule in our DFT code, with a search for lower electronic states (8 atoms): 13 s on 8 vCPUs (AMD EPYC).", "rev-vdW-DF2 single point in our DFT code, with a search for lower electronic states (158 atoms): 92 s on 16 vCPUs (AMD EPYC).", "RPBE single point in our DFT code, with a search for lower electronic states (158 atoms): 91 s on 16 vCPUs (AMD EPYC).", "HSE06-D3(BJ) single point in our DFT code, with a search for lower electronic states (158 atoms): 28 s on one H200.", "rev-vdW-DF2 single points on 3 structures in our DFT code, with a search for lower electronic states (166 atoms): 202 s on 16 vCPUs (AMD EPYC).", "RPBE single points on 3 structures in our DFT code, with a search for lower electronic states (166 atoms): 179 s on 16 vCPUs (AMD EPYC).", "HSE06-D3(BJ) single points on 3 structures in our DFT code, with a search for lower electronic states (166 atoms): 60 s on one H200.", "r²SCAN+rVV10 force constants by finite differences in our DFT code, 4 runs (158 to 166 atoms): 340 to 1,119 s each on 16 vCPUs (AMD EPYC).", "r²SCAN+rVV10 force constants by finite differences in our DFT code (8 atoms): 80 s on 8 vCPUs (AMD EPYC).", "single points of a molecule or a capped cluster in HSE06-D3(BJ), ωB97M-V, r²SCAN+rVV10, in a triple-zeta basis, in our DFT code, 5 runs (8 to 29 atoms): 5 to 39 s each on 8 vCPUs (AMD EPYC).", "CCSD(T) of a molecule or a capped cluster in a triple-zeta basis, with MP2 in a quadruple-zeta one, in our DFT code, 4 runs (21 to 29 atoms): 68 to 323 s each on 32 vCPUs (AMD EPYC, Intel Xeon).", "CCSD(T) of a molecule or a capped cluster in a triple-zeta basis, with MP2 in a quadruple-zeta one, in our DFT code (8 atoms): 6 s on 8 vCPUs (AMD EPYC)."]}